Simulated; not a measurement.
{"formula": "Na2Sn(OH)6", "space_group": "R-3", "property": "effective masses", "method": {"name": "r²SCAN+rVV10 without spin–orbit coupling or phonons, as the bare bands' conductivity masses, averaged over each edge's carriers at 300 K", "program": "The DFT code and BoltzTraP2 26.3.1", "known_error": "We have no test on bands as narrow as its holes', whose masses depend strongly on the functional, and whose real carriers often hop as small polarons, while in our tests the electrons' masses of 12 semiconductors were 8% off HSE06's."}, "notes": ["A carrier's mass is the harmonic mean over directions.", "The distance to the next band is the least at one k-point, among the states within 0.1 eV of the edge.", "Coordinates of k are in the reciprocal axes of the conventional cell.", "The remaining notes are on the crystal's structure and ground state.", "A real form can lie above another if it is made at high pressure or temperature. DFT can also misrank two forms, as r²SCAN puts rutile above anatase, and hcp Co above bcc.", "The gap in r²SCAN+rVV10 is typically 20 to 30% too narrow, by our tests."], "caution": "The crystal's structure or ground state is in some doubt; see the notes after the results.", "values": {"electron_mass_mₑ": 0.45, "electron_masses_by_direction_mₑ": {"in the ab plane": 0.44, "along c": 0.49}, "electron_density_of_states_mass_mₑ": 0.45, "effective_density_of_conduction_states_at_300_K_per_cm3": 7.5e+18, "conduction_bottom_at": "Γ", "distance_to_the_next_conduction_band_eV": 4.16, "hole_mass_mₑ": 8.1, "hole_masses_by_direction_mₑ": {"in the ab plane": 7.2, "along c": 11}, "hole_density_of_states_mass_mₑ": 20, "effective_density_of_valence_states_at_300_K_per_cm3": 2.2e+21, "valence_top_at": "zone-boundary point k = (0, 0.5, 1)", "distance_to_the_next_valence_band_eV": 0.16}, "structure": {"cell": {"a": 5.875, "c": 13.922}, "sites": [["Na", "6c", 0, 0, 0.333], ["Sn", "3a", 0, 0, 0], ["O", "18f", 0.0373, 0.3724, 0.7479], ["H", "18f", 0.0937, 0.7057, 0.519]], "relaxed_in": "r²SCAN+rVV10", "starting_structure": "a calculated one from the Materials Project"}, "ground_state": {"method": "r²SCAN+rVV10", "program": "dft", "energy_above_hull_meV_per_atom": 8, "magnetic_order": "none"}, "notes_on_the_results": {"notes": ["The remaining notes are on the crystal's structure and ground state.", "The crystal's relaxation moved far from the starting structure.", "The crystal lies 8 meV per atom above another structure of this formula, one from OQMD in space group P-3."]}, "run_times": {"this_property": ["r²SCAN+rVV10 single point with band energies, 5 runs (15 atoms, 4×4×4 k-mesh): from 5 s (bands at 94 k-points) to 7 s (bands at 320 k-points) on 16 vCPUs (AMD EPYC), summing to 31 s.", "r²SCAN+rVV10 single point with band energies (15 atoms, 4×4×4 k-mesh, bands at 28 k-points): 8 s on 4 vCPUs (AMD EPYC).", "BoltzTraP2, band interpolation and Boltzmann transport (15 atoms, 5 bands, 441 irreducible k-points): 26 s on 4 vCPUs (AMD EPYC).", "Together these used 11 vCPU-minutes."]}}